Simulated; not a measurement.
{"formula": "Ba2(CN2)ICl", "space_group": "Cm", "property": "orbital make-up of the electronic states", "method": {"name": "r²SCAN+rVV10, with Löwdin's projections of the states", "program": "our DFT code", "known_error": "In our tests on 61 crystals, our DFT code and VASP agreed within 0.05 eV on a centre and 1 point on a share nine times in ten, but another choice of orbitals often changes a share by 10 to 60% of itself, and typically moves a centre by 0.1 eV, or by 0.3 for an early metal's d and 0.7 for a metal's p."}, "notes": ["Our DFT code projects the states on free atoms' orbitals, made orthogonal by Löwdin's method, and our own script averages over energy, so counts and shares are approximate.", "A shell's centre is the mean energy of the middle 80% of its filled states, over all its element's atoms, and its marks are the means around their 10% and 90% points. Its count includes its share of the bonds, so a formally empty shell has one too.", "What a shell has below the lowest energy that is counted, as in the 2s bands of N, O and F, is left out, so its count can be short.", "Energies are from the valence-band top, and states are counted down to −12 eV, or −17 for Ba 5p. A shell may have gaps between its marks, so its centre is a mean and needn't be a level. Weight in a distant band can pull a mark far out, and the centre too.", "The shares of the highest filled and the lowest empty state are means over any states that are degenerate with them. Those within 0.3 eV can differ, since a flatter band nearby can outweigh that state.", "The rest of the states lies in shells that aren't named, such as most elements' outer s, or in no orbital, as between the atoms. At the lowest empty state it is so large that the named shells are a poor description. Most metals' empty p shells aren't projected on, so their neighbours' counts and shares take in part of that weight.", "The empty d shell of Ba is projected on for the shares, and not for the counts.", "The d shell of Ba is wide enough to take in part of the neighbours' states, so its weight in the filled states can be too high.", "These states are calculated without spin–orbit coupling, which would split Ba 5p and I 5p.", "The remaining notes are on the crystal's structure and ground state.", "The gap in r²SCAN+rVV10 is typically 20 to 30% too narrow, by our tests."], "caution": "The crystal's structure or ground state is in some doubt; see the notes after the results.", "structure": {"cell": {"a": 10.032, "b": 4.619, "c": 8.652, "beta": 95.56}, "sites": [["Ba", "2a", 0, 0, 0], ["Ba", "2a", 0.3596, 0, 0.6082], ["C", "2a", 0.6756, 0, 0.8165], ["N", "2a", 0.5617, 0, 0.8588], ["N", "2a", 0.7894, 0, 0.7748], ["I", "2a", 0.3173, 0, 0.1973], ["Cl", "2a", 0.051, 0, 0.5297]], "relaxed_in": "r²SCAN+rVV10", "starting_structure": "a calculated one from the Open Quantum Materials Database"}, "values": {"filled_shells": {"Ba 5p": {"electrons_per_atom": 6.0, "centre_eV": -11.35, "lower_mark_eV": -11.8, "upper_mark_eV": -10.5}, "C 2p": {"electrons_per_atom": 2.0, "centre_eV": -4.08, "lower_mark_eV": -4.2, "upper_mark_eV": -3.9}, "N 2p": {"electrons_per_atom": 4.2, "centre_eV": -2.33, "lower_mark_eV": -5.0, "upper_mark_eV": 0.0}, "I 5p": {"electrons_per_atom": 5.7, "centre_eV": -1.31, "lower_mark_eV": -1.9, "upper_mark_eV": -0.9}, "Cl 3p": {"electrons_per_atom": 5.8, "centre_eV": -1.86, "lower_mark_eV": -2.2, "upper_mark_eV": -1.2}}, "shares_within_0.3_eV_of_the_valence_band_top_percent": {"N 2p": 83, "Ba 5d": 6, "I 5p": 5, "Cl 3p": 2, "the rest": 4}, "shares_within_0.3_eV_of_the_conduction_band_bottom_percent": {"Ba 5d": 60, "N 2p": 2, "C 2p": 2, "I 5p": 1, "Cl 3p": 1, "the rest": 33}, "shares_of_the_highest_filled_state_percent": {"N 2p": 80, "Cl 3p": 7, "I 5p": 6, "Ba 5d": 4, "the rest": 3}, "shares_of_the_lowest_empty_state_percent": {"Ba 5d": 19, "N 2p": 1, "the rest": 80}}, "ground_state": {"method": "r²SCAN+rVV10", "program": "our DFT code", "energy_above_hull_meV_per_atom": 45, "magnetic_order": "none"}, "notes_on_the_results": {"notes": ["The highest energy at which Ba 5p holds most of the states is −10.73 eV, and the next band begins 5.65 eV above that.", "The remaining notes are on the crystal's structure and ground state.", "The crystal's relaxation moved far from the starting structure."]}, "run_times": {"this_property": ["Our DFT code, r²SCAN+rVV10 single point with density of states, 2 runs (7 atoms, 108 k-points, 1,183-point k-mesh for the density of states): 46 to 49 s each on 16 vCPUs (Intel Xeon).", "Of these, the runs added for the analysis of the shells (methods run: r²SCAN+rVV10) used 12 vCPU-minutes.", "Of these, the runs added for the analysis of the band edges (methods run: r²SCAN+rVV10) used 13 vCPU-minutes.", "A calculation may also rest on runs that weren't added for it."]}}